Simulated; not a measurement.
{"formula": "Pb4Sb6S13", "space_group": "C2/m", "property": "spin–orbit splittings at the band edges", "method": {"name": "r²SCAN with spin–orbit coupling", "program": "dft", "known_error": "In our tests on 11 semiconductors with no atom heavier than tellurium, r²SCAN's split-off energies were typically 5% under the measured ones (in Carrier and Wei, arXiv:cond-mat/0403409), while its gaps are usually too narrow, and its spin splittings have had only one test against measurement (Sakano et al., arXiv:1205.3005)."}, "notes": ["The bands, and so the gap, were made self-consistent with spin–orbit coupling, with no atom moved.", "The crystal has an inversion, which with time reversal keeps every level twofold, so no band's spins are split.", "Coordinates of k are in the reciprocal axes of the conventional cell.", "The remaining notes are on the crystal's structure and ground state.", "Without spin–orbit coupling, a narrow gap in r²SCAN+rVV10 of a compound of Sb, Te, Hg or Tl can be too wide as well as too narrow."], "structure": {"cell": {"a": 33.232, "b": 3.926, "c": 23.794, "beta": 132.92}, "sites": [["Pb", "4i", 0.0199, 0, 0.2511], ["Pb", "4i", 0.1337, 0, 0.9894], ["Pb", "4i", 0.1659, 0, 0.4869], ["Pb", "4i", 0.1947, 0, 0.7016], ["Sb", "4i", 0.195, 0, 0.8857], ["Sb", "4i", 0.3357, 0, 0.6743], ["Sb", "4i", 0.3551, 0, 0.851], ["Sb", "4i", 0.4211, 0, 0.3118], ["Sb", "4i", 0.4396, 0, 0.5032], ["Sb", "4i", 0.4922, 0, 0.9093], ["S", "4i", 0.0516, 0, 0.4164], ["S", "4i", 0.0619, 0, 0.013], ["S", "4i", 0.0749, 0, 0.2014], ["S", "4i", 0.0792, 0, 0.6057], ["S", "4i", 0.0914, 0, 0.7786], ["S", "4i", 0.2035, 0, 0.2415], ["S", "4i", 0.2235, 0, 0.4196], ["S", "4i", 0.3065, 0, 0.8934], ["S", "4i", 0.3133, 0, 0.0527], ["S", "4i", 0.3208, 0, 0.2234], ["S", "4i", 0.34, 0, 0.4209], ["S", "4i", 0.3894, 0, 0.6371], ["S", "4i", 0.4563, 0, 0.1303]], "relaxed_in": "r²SCAN+rVV10", "starting_structure": "a calculated one from the Open Quantum Materials Database"}, "values": {"r²SCAN_gap_without_the_coupling_eV": 1.16, "r²SCAN_gap_with_the_coupling_eV": 1.08, "valence_top_at": "zone-boundary point k = (1, 0, −0.5)", "conduction_bottom_at": "zone-boundary point k = (1, 0, −0.5)", "valence_spin_splitting_meV": 0, "valence_spin_splitting_coefficient_α_eV_Å": 0, "conduction_spin_splitting_meV": 0, "conduction_spin_splitting_coefficient_α_eV_Å": 0}, "ground_state": {"method": "r²SCAN+rVV10", "program": "dft", "energy_above_hull_meV_per_atom": 7, "magnetic_order": "none"}, "notes_on_the_results": {"notes": ["Without the coupling, neither edge is a threefold level that lies clear of the other bands, so no split-off energy is given."]}, "run_times": {"this_property": ["r²SCAN single point, 2 runs (46 atoms): 12 s (12 k-points) and 25 s (40 k-points) on 16 vCPUs (AMD EPYC).", "r²SCAN single point with band energies, 2 runs (46 atoms, 12 k-points): 23 s (bands at 22 k-points) and 51 s (bands at 46 k-points) on 16 vCPUs.", "r²SCAN+SOC single point with band energies (46 atoms, 12 k-points, with a search for the band edges over many further k-points): 80 s on 16 vCPUs (AMD EPYC).", "Together these used 51 vCPU-minutes."]}}